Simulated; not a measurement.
{"pair": "Ga–As", "atomic_numbers": [31, 33], "series": ["Short-range repulsion between Ga and another atom", "Short-range repulsion between As and another atom"], "about": "The energy of two neutral atoms as they're pushed together, over that of the separate atoms in the same method. It sets how an ion scatters and slows in plasma etching, sputtering and implantation. Each value is that of the lowest electronic state found with the nuclei at rest. A real collision can be too fast to stay in that state, and can eject electrons, and in a solid the neighbours change the last few eV.", "method": "All-electron calculations in PySCF, spin-unrestricted, with scalar relativity (spin-free X2C), Gaussian nuclei, density fitting and no spin–orbit coupling. The basis is Dyall's uncontracted all-electron triple-zeta one, to which we added even-tempered diffuse functions, and d and f functions in its gaps. It has no counterpoise correction. Of the functionals, r²SCAN is the main one, and only ωB97M-V has a term for dispersion.", "search": "At each distance r²SCAN searched the spins and the numbers of filled σ, π, δ and φ orbitals, in the like double-zeta basis, with real orbitals and the symmetry C2v. It moved one electron at a time, tried the neighbouring distances' configurations and orbitals, and tried opposite spins on the two atoms. The other methods ranked up to twelve of its configurations within 2 eV of its lowest, in that basis. Its own lowest few and each of theirs were then run in the triple-zeta basis, where each method gives its lowest. They all start from r²SCAN's orbitals, so they can miss a state that it puts higher or lacks, as where Hartree–Fock would part the two spins further, or slide into another of the same symmetry. No solution's stability was tested, so one may be a saddle point, and too high. For each free atom, up to eight within 2 eV were run in every method. A d-block atom was also run from every high-spin filling of its s and d orbitals, and of their hybrids. Under about 100 eV, Hartree–Fock then made a like search of its own for the pair, and gives the lower of its two results. MP2 and CCSD(T) weren't run on that search's states.", "correlated_methods": "CCSD(T) is unrestricted MP2 in the triple-zeta basis, plus the difference between CCSD(T) and MP2 in the double-zeta one, without its highest empty orbitals. For the pair it's the lowest over the configurations that are lowest in r²SCAN, ωB97M-V or MP2. A run with an amplitude over 0.6 has broken down, and isn't counted, for the pair or for an atom. CCSD(T) also needs the same Hartree–Fock determinant in both bases. So under 100 eV it isn't given where a jump in the difference between their MP2 correlation energies suggests otherwise, as at about 0.2% of points. MP2 and CCSD(T) correlate the outer 28 of the 64 electrons, and are given only at distances where a gap still lies between those and the rest. In MP2 tests of four heavy pairs that freeze shallow shells, that raised the repulsion by up to 4% at 20 to 110 eV, and by up to 16% at a few eV.", "formulas": "ZBL, Kr–C and Molière aren't calculations of this pair. They're the general screened Coulomb formulas that simulators of sputtering and implantation use, with the last two on Firsov's screening length, as in SDTrimSP's manual (Mutzke et al., report IPP 2019-02).", "numerical_checks": "A sample of 89 pairs was searched again, about twice as widely. Atoms with open d shells are the hardest to search, and there is one such atom in 39 of those pairs, and two in 14. Of the sample's 1845 distances, the second search was over 0.05 eV lower at 5 (at worst by 0.08 eV, for Mg–La at 2.2 Å, or 4% of its energy of 2.11 eV), and the first at 4 (at worst by 0.12 eV, for Br–Zr at 2 Å, or 7.1% of its energy of -1.67 eV). At 24 test geometries of 12 pairs, a much finer grid, exact integrals on the same density, and dropping fewer nearly dependent functions each moved r²SCAN's repulsion by at most 0.004 eV, and at most 0.7%.", "lab_check": "This sort of pair hasn't been checked against measurements, which we have only for pairs of noble gases. Pairs of noble gases missed our check against 26 curves of 14 pairs, which were fitted to the scattering of fast beams between 1954 and 1974, and mostly come from one review (Leonas, Sov. Phys. Usp. 15, 266 (1973)). At the middles of those curves, from 0.4 to 78 eV, r²SCAN's closest approach is off by a mean 5.4% (the mark was 5%, the signed mean is +3.7% and the worst 13%), CCSD(T)'s by 5.4% and the ZBL formula's by 9.7%. In its changes between pairs, of a mean 0.61 Å, r²SCAN is off by 21% (the mark was a third), with the right sign in 219 of the 222 over 0.1 Å.", "free_atoms_in_r²SCAN": {"Ga": {"spin": 1, "highest_filled_level_eV": -3.18}, "As": {"spin": 3, "highest_filled_level_eV": -6.31}}, "energies_eV": [{"distance_Å": 0.25, "r²SCAN": 10396.5, "LDA": 10375.0, "PBE0": 10391.1, "ωB97M-V": 10396.6, "Hartree–Fock": 10401.2, "MP2": 10404.2, "ZBL": 10620.3, "Kr–C": 10479.3, "Molière": 10490.7}, {"distance_Å": 0.3, "r²SCAN": 6847.2, "LDA": 6829.9, "PBE0": 6843.2, "ωB97M-V": 6847.4, "Hartree–Fock": 6853.2, "ZBL": 6880.2, "Kr–C": 6837.8, "Molière": 7089.7}, {"distance_Å": 0.35, "r²SCAN": 4512.8, "LDA": 4500.2, "PBE0": 4509.6, "ωB97M-V": 4513.1, "Hartree–Fock": 4514.1, "ZBL": 4652.9, "Kr–C": 4646.3, "Molière": 5014.1}, {"distance_Å": 0.4, "r²SCAN": 3100.3, "LDA": 3090.5, "PBE0": 3098.0, "ωB97M-V": 3100.9, "Hartree–Fock": 3101.0, "ZBL": 3254.0, "Kr–C": 3256.5, "Molière": 3661.4}, {"distance_Å": 0.45, "r²SCAN": 2221.2, "LDA": 2213.0, "PBE0": 2220.5, "ωB97M-V": 2223.4, "Hartree–Fock": 2225.1, "ZBL": 2337.9, "Kr–C": 2339.9, "Molière": 2736.0}, {"distance_Å": 0.5, "r²SCAN": 1621.0, "LDA": 1612.9, "PBE0": 1621.0, "ωB97M-V": 1623.2, "Hartree–Fock": 1630.0, "ZBL": 1717.2, "Kr–C": 1716.3, "Molière": 2079.6}, {"distance_Å": 0.6, "r²SCAN": 899.2, "LDA": 893.4, "PBE0": 898.7, "ωB97M-V": 900.3, "Hartree–Fock": 902.5, "ZBL": 975.8, "Kr–C": 970.5, "Molière": 1245.5}, {"distance_Å": 0.7, "r²SCAN": 528.2, "LDA": 524.1, "PBE0": 528.7, "ωB97M-V": 529.8, "Hartree–Fock": 532.6, "MP2": 529.8, "CCSD(T)": 530.2, "ZBL": 584.2, "Kr–C": 578.0, "Molière": 770.9}, {"distance_Å": 0.8, "r²SCAN": 297.7, "LDA": 294.5, "PBE0": 298.2, "ωB97M-V": 298.8, "Hartree–Fock": 301.1, "MP2": 297.3, "CCSD(T)": 297.9, "ZBL": 363.6, "Kr–C": 357.9, "Molière": 488.0}, {"distance_Å": 0.9, "r²SCAN": 171.5, "LDA": 169.0, "PBE0": 172.1, "ωB97M-V": 172.5, "Hartree–Fock": 174.3, "MP2": 170.9, "CCSD(T)": 171.5, "ZBL": 233.2, "Kr–C": 228.2, "Molière": 314.0}, {"distance_Å": 1.0, "r²SCAN": 102.6, "LDA": 100.6, "PBE0": 103.3, "ωB97M-V": 103.6, "Hartree–Fock": 105.5, "MP2": 102.1, "CCSD(T)": 102.7, "ZBL": 153.3, "Kr–C": 148.8, "Molière": 204.6}, {"distance_Å": 1.1, "r²SCAN": 63.25, "LDA": 61.4, "PBE0": 63.88, "ωB97M-V": 64.12, "Hartree–Fock": 66.37, "MP2": 62.86, "CCSD(T)": 63.45, "ZBL": 102.9, "Kr–C": 98.75, "Molière": 134.7}, {"distance_Å": 1.2, "r²SCAN": 39.59, "LDA": 37.87, "PBE0": 40.18, "ωB97M-V": 40.37, "Hartree–Fock": 42.89, "MP2": 39.3, "CCSD(T)": 39.89, "ZBL": 70.38, "Kr–C": 66.39, "Molière": 89.42}, {"distance_Å": 1.3, "r²SCAN": 24.76, "LDA": 23.13, "PBE0": 25.29, "ωB97M-V": 25.45, "Hartree–Fock": 28.16, "MP2": 24.54, "CCSD(T)": 25.11, "ZBL": 48.95, "Kr–C": 45.1, "Molière": 59.78}, {"distance_Å": 1.4, "r²SCAN": 15.19, "LDA": 13.65, "PBE0": 15.66, "ωB97M-V": 15.82, "Hartree–Fock": 18.6, "MP2": 15.02, "CCSD(T)": 15.56, "ZBL": 34.57, "Kr–C": 30.89, "Molière": 40.2}, {"distance_Å": 1.5, "r²SCAN": 8.938, "LDA": 7.481, "PBE0": 9.349, "ωB97M-V": 9.505, "Hartree–Fock": 12.25, "MP2": 8.792, "CCSD(T)": 9.286, "ZBL": 24.76, "Kr–C": 21.31, "Molière": 27.17}, {"distance_Å": 1.6, "r²SCAN": 4.86, "LDA": 3.486, "PBE0": 5.216, "ωB97M-V": 5.376, "Hartree–Fock": 8.033, "MP2": 4.73, "CCSD(T)": 5.168, "ZBL": 17.96, "Kr–C": 14.78, "Molière": 18.45}, {"distance_Å": 1.8, "r²SCAN": 0.617, "LDA": -0.619, "PBE0": 0.879, "ωB97M-V": 1.046, "Hartree–Fock": 2.987, "MP2": 0.503, "CCSD(T)": 0.824, "ZBL": 9.792, "Kr–C": 7.203, "Molière": 8.6}, {"distance_Å": 2.0, "r²SCAN": -1.261, "LDA": -2.032, "PBE0": -1.043, "ωB97M-V": -0.903, "Hartree–Fock": 0.67, "MP2": -0.903, "CCSD(T)": -0.83, "ZBL": 5.551, "Kr–C": 3.56, "Molière": 4.059}, {"distance_Å": 2.2, "r²SCAN": -1.932, "LDA": -2.639, "PBE0": -1.761, "ωB97M-V": -1.618, "Hartree–Fock": -0.169, "MP2": -1.535, "CCSD(T)": -1.546, "ZBL": 3.247, "Kr–C": 1.779, "Molière": 1.936}], "closest_approach": {"about": "The turning point of a head-on collision with that energy in the centre-of-mass frame, by interpolating each method's energies.", "values": [{"energy_eV": 1, "distance_Å": {"r²SCAN": 1.773, "LDA": 1.696, "PBE0": 1.791, "ωB97M-V": 1.803, "Hartree–Fock": 1.958, "MP2": 1.761, "CCSD(T)": 1.786, "ZBL": 2.673, "Kr–C": 2.368, "Molière": 2.38}, "formulas'_errors_in_%_of_r²SCAN's_distance": {"ZBL": 50.7, "Kr–C": 33.5, "Molière": 34.2}, "of_the_methods_but_Hartree–Fock": {"spread_in_%_of_r²SCAN's_distance": 6.1, "against_ZBL": "all stop the atoms closer together"}}, {"energy_eV": 3, "distance_Å": {"r²SCAN": 1.668, "LDA": 1.616, "PBE0": 1.681, "ωB97M-V": 1.689, "Hartree–Fock": 1.799, "MP2": 1.66, "CCSD(T)": 1.677, "ZBL": 2.23, "Kr–C": 2.049, "Molière": 2.081}, "formulas'_errors_in_%_of_r²SCAN's_distance": {"ZBL": 33.7, "Kr–C": 22.9, "Molière": 24.8}, "of_the_methods_but_Hartree–Fock": {"spread_in_%_of_r²SCAN's_distance": 4.4, "against_ZBL": "all stop the atoms closer together"}}, {"energy_eV": 10, "distance_Å": {"r²SCAN": 1.48, "LDA": 1.454, "PBE0": 1.487, "ωB97M-V": 1.49, "Hartree–Fock": 1.549, "MP2": 1.477, "CCSD(T)": 1.486, "ZBL": 1.793, "Kr–C": 1.708, "Molière": 1.76}, "formulas'_errors_in_%_of_r²SCAN's_distance": {"ZBL": 21.2, "Kr–C": 15.4, "Molière": 19.0}, "of_the_methods_but_Hartree–Fock": {"spread_in_%_of_r²SCAN's_distance": 2.5, "against_ZBL": "all stop the atoms closer together"}}, {"energy_eV": 30, "distance_Å": {"r²SCAN": 1.259, "LDA": 1.248, "PBE0": 1.263, "ωB97M-V": 1.265, "Hartree–Fock": 1.285, "MP2": 1.258, "CCSD(T)": 1.262, "ZBL": 1.442, "Kr–C": 1.408, "Molière": 1.475}, "formulas'_errors_in_%_of_r²SCAN's_distance": {"ZBL": 14.5, "Kr–C": 11.8, "Molière": 17.1}, "of_the_methods_but_Hartree–Fock": {"spread_in_%_of_r²SCAN's_distance": 1.3, "against_ZBL": "all stop the atoms closer together"}}, {"energy_eV": 100, "distance_Å": {"r²SCAN": 1.005, "LDA": 1.001, "PBE0": 1.007, "ωB97M-V": 1.007, "Hartree–Fock": 1.011, "MP2": 1.004, "CCSD(T)": 1.005, "ZBL": 1.107, "Kr–C": 1.097, "Molière": 1.173}, "formulas'_errors_in_%_of_r²SCAN's_distance": {"ZBL": 10.2, "Kr–C": 9.1, "Molière": 16.6}, "of_the_methods_but_Hartree–Fock": {"spread_in_%_of_r²SCAN's_distance": 0.6, "against_ZBL": "all stop the atoms closer together"}}, {"energy_eV": 300, "distance_Å": {"r²SCAN": 0.799, "LDA": 0.797, "PBE0": 0.799, "ωB97M-V": 0.799, "Hartree–Fock": 0.801, "MP2": 0.798, "CCSD(T)": 0.799, "ZBL": 0.843, "Kr–C": 0.839, "Molière": 0.911}, "formulas'_errors_in_%_of_r²SCAN's_distance": {"ZBL": 5.5, "Kr–C": 5.0, "Molière": 14.0}, "of_the_methods_but_Hartree–Fock": {"spread_in_%_of_r²SCAN's_distance": 0.3, "against_ZBL": "all stop the atoms closer together"}}, {"energy_eV": 1000, "distance_Å": {"r²SCAN": 0.581, "LDA": 0.58, "PBE0": 0.581, "ωB97M-V": 0.581, "Hartree–Fock": 0.582, "ZBL": 0.595, "Kr–C": 0.594, "Molière": 0.645}, "formulas'_errors_in_%_of_r²SCAN's_distance": {"ZBL": 2.5, "Kr–C": 2.3, "Molière": 11.0}, "of_the_methods_but_Hartree–Fock": {"spread_in_%_of_r²SCAN's_distance": 0.2, "against_ZBL": "all stop the atoms closer together"}}, {"energy_eV": 3000, "distance_Å": {"r²SCAN": 0.4047, "LDA": 0.4042, "PBE0": 0.4046, "ωB97M-V": 0.4047, "Hartree–Fock": 0.4047, "ZBL": 0.412, "Kr–C": 0.4121, "Molière": 0.4338}, "formulas'_errors_in_%_of_r²SCAN's_distance": {"ZBL": 1.8, "Kr–C": 1.8, "Molière": 7.2}, "of_the_methods_but_Hartree–Fock": {"spread_in_%_of_r²SCAN's_distance": 0.1, "against_ZBL": "all stop the atoms closer together"}}]}, "momentum_transfer_cross_section": {"about": "The classical scattering integral of 1 − cos θ over the impact area, at that energy in the centre-of-mass frame, by our own quadrature. A calculated curve counts only where it's positive, so the pair's attraction is left out. The nuclear stopping is the energy that the moving atom loses to one at rest, integrated over the impact area, and so is that area times half its loss in a head-on collision. It's for the elements' mean masses, and leaves out electronic stopping.", "values": [{"energy_eV": 100, "area_Å²": {"r²SCAN": 3.67, "LDA": 3.64, "PBE0": 3.69, "ωB97M-V": 3.69, "Hartree–Fock": 3.73, "MP2": 3.67, "CCSD(T)": 3.68, "ZBL": 4.52, "Kr–C": 4.42, "Molière": 4.97}, "formulas'_errors_in_%_of_r²SCAN's_area": {"ZBL": 23.1, "Kr–C": 20.2, "Molière": 35.4}, "nuclear_stopping": {"Ga on As": {"energy_in_the_laboratory_eV": 193, "eV_Å²": {"r²SCAN": 354.0, "ZBL": 436.0}}, "As on Ga": {"energy_in_the_laboratory_eV": 207, "eV_Å²": {"r²SCAN": 381.0, "ZBL": 469.0}}}}, {"energy_eV": 300, "area_Å²": {"r²SCAN": 2.34, "LDA": 2.33, "PBE0": 2.34, "ωB97M-V": 2.34, "Hartree–Fock": 2.35, "MP2": 2.34, "CCSD(T)": 2.34, "ZBL": 2.69, "Kr–C": 2.67, "Molière": 3.11}, "formulas'_errors_in_%_of_r²SCAN's_area": {"ZBL": 15.0, "Kr–C": 13.9, "Molière": 32.9}, "nuclear_stopping": {"Ga on As": {"energy_in_the_laboratory_eV": 579, "eV_Å²": {"r²SCAN": 677.0, "ZBL": 778.0}}, "As on Ga": {"energy_in_the_laboratory_eV": 622, "eV_Å²": {"r²SCAN": 727.0, "ZBL": 837.0}}}}, {"energy_eV": 1000, "area_Å²": {"r²SCAN": 1.32, "LDA": 1.32, "PBE0": 1.32, "ωB97M-V": 1.33, "Hartree–Fock": 1.33, "ZBL": 1.4, "Kr–C": 1.39, "Molière": 1.66}, "formulas'_errors_in_%_of_r²SCAN's_area": {"ZBL": 5.7, "Kr–C": 5.3, "Molière": 24.9}, "nuclear_stopping": {"Ga on As": {"energy_in_the_laboratory_eV": 1931, "eV_Å²": {"r²SCAN": 1280.0, "ZBL": 1350.0}}, "As on Ga": {"energy_in_the_laboratory_eV": 2075, "eV_Å²": {"r²SCAN": 1370.0, "ZBL": 1450.0}}}}, {"energy_eV": 3000, "area_Å²": {"r²SCAN": 0.679, "LDA": 0.677, "PBE0": 0.678, "ωB97M-V": 0.679, "Hartree–Fock": 0.679, "ZBL": 0.702, "Kr–C": 0.702, "Molière": 0.807}, "formulas'_errors_in_%_of_r²SCAN's_area": {"ZBL": 3.5, "Kr–C": 3.5, "Molière": 18.9}, "nuclear_stopping": {"Ga on As": {"energy_in_the_laboratory_eV": 5792, "eV_Å²": {"r²SCAN": 1960.0, "ZBL": 2030.0}}, "As on Ga": {"energy_in_the_laboratory_eV": 6224, "eV_Å²": {"r²SCAN": 2110.0, "ZBL": 2180.0}}}}]}, "electronic_states": {"about": "In r²SCAN. The screening is the energy as a share of the bare nuclei's repulsion. The spin is the excess of electrons with one spin over those with the other, or 2S. Where S² is well over S(S + 1), the determinant mixes several spin states, and its spin needn't be the true ground state's. Other methods' spins are given where their lowest configuration's differs. A dipole is positive if the second atom's end is. The next configuration's energy is over the lowest's, and is given only where one that was run lies within 1 eV. It has to differ in its numbers of σ, π, δ or φ electrons, or of doubly filled orbitals.", "values": [{"distance_Å": 0.25, "screening": 0.176, "electrons": "26 σ, 26 π, 12 δ", "spin": 2, "S²": 2.0, "highest_filled_level_eV": -1.71, "dipole_D": 2.85, "starts_tried": 11}, {"distance_Å": 0.3, "screening": 0.139, "electrons": "28 σ, 24 π, 12 δ", "spin": 0, "S²": 0.0, "highest_filled_level_eV": -2.99, "dipole_D": 0.16, "starts_tried": 7}, {"distance_Å": 0.35, "screening": 0.107, "electrons": "28 σ, 24 π, 12 δ", "spin": 0, "S²": 0.0, "highest_filled_level_eV": -5.48, "dipole_D": 0.21, "starts_tried": 8}, {"distance_Å": 0.4, "screening": 0.0842, "electrons": "28 σ, 24 π, 12 δ", "spin": 0, "S²": 0.0, "highest_filled_level_eV": -4.37, "dipole_D": 0.28, "starts_tried": 15}, {"distance_Å": 0.45, "screening": 0.0679, "electrons": "27 σ, 27 π, 10 δ", "spin": 4, "S²": 6.0, "highest_filled_level_eV": -3.76, "dipole_D": 1.53, "next_configuration_eV": 0.38, "starts_tried": 22}, {"distance_Å": 0.5, "screening": 0.055, "electrons": "27 σ, 28 π, 9 δ", "spin": 2, "S²": 2.01, "highest_filled_level_eV": -2.26, "dipole_D": 0.97, "spin_in_other_methods": {"LDA": 0, "ωB97M-V": 0}, "next_configuration_eV": 0.26, "starts_tried": 17}, {"distance_Å": 0.6, "screening": 0.0366, "electrons": "28 σ, 28 π, 8 δ", "spin": 0, "S²": 0.0, "highest_filled_level_eV": -2.41, "dipole_D": 0.47, "next_configuration_eV": 0.8, "starts_tried": 13}, {"distance_Å": 0.7, "screening": 0.0251, "electrons": "28 σ, 28 π, 8 δ", "spin": 2, "S²": 2.01, "highest_filled_level_eV": -2.24, "dipole_D": 0.12, "starts_tried": 13}, {"distance_Å": 0.8, "screening": 0.0162, "electrons": "28 σ, 28 π, 8 δ", "spin": 0, "S²": 0.0, "highest_filled_level_eV": -6.99, "dipole_D": 0.57, "starts_tried": 5}, {"distance_Å": 0.9, "screening": 0.0105, "electrons": "28 σ, 28 π, 8 δ", "spin": 0, "S²": 0.0, "highest_filled_level_eV": -7.52, "dipole_D": 0.21, "starts_tried": 5}, {"distance_Å": 1.0, "screening": 0.00697, "electrons": "28 σ, 28 π, 8 δ", "spin": 0, "S²": 0.0, "highest_filled_level_eV": -7.77, "dipole_D": -0.13, "starts_tried": 5}, {"distance_Å": 1.1, "screening": 0.00472, "electrons": "28 σ, 28 π, 8 δ", "spin": 0, "S²": 0.0, "highest_filled_level_eV": -7.51, "dipole_D": -0.47, "starts_tried": 5}, {"distance_Å": 1.2, "screening": 0.00323, "electrons": "28 σ, 28 π, 8 δ", "spin": 0, "S²": 0.0, "highest_filled_level_eV": -7.18, "dipole_D": -0.8, "starts_tried": 5}, {"distance_Å": 1.3, "screening": 0.00218, "electrons": "28 σ, 28 π, 8 δ", "spin": 0, "S²": 0.0, "highest_filled_level_eV": -6.89, "dipole_D": -1.11, "starts_tried": 6}, {"distance_Å": 1.4, "screening": 0.00144, "electrons": "28 σ, 28 π, 8 δ", "spin": 0, "S²": 0.0, "highest_filled_level_eV": -6.62, "dipole_D": -1.4, "starts_tried": 7}, {"distance_Å": 1.5, "screening": 0.00091, "electrons": "28 σ, 28 π, 8 δ", "spin": 0, "S²": 0.0, "highest_filled_level_eV": -6.38, "dipole_D": -1.67, "starts_tried": 7}, {"distance_Å": 1.6, "screening": 0.000528, "electrons": "28 σ, 28 π, 8 δ", "spin": 0, "S²": 0.0, "highest_filled_level_eV": -6.16, "dipole_D": -1.9, "starts_tried": 7}, {"distance_Å": 1.8, "screening": 7.54e-05, "electrons": "28 σ, 28 π, 8 δ", "spin": 0, "S²": 0.0, "highest_filled_level_eV": -5.78, "dipole_D": -2.28, "spin_in_other_methods": {"Hartree–Fock": 2}, "next_configuration_eV": 0.23, "starts_tried": 12}, {"distance_Å": 2.0, "screening": -0.000171, "electrons": "29 σ, 27 π, 8 δ", "spin": 2, "S²": 2.01, "highest_filled_level_eV": -5.48, "dipole_D": -1.18, "spin_in_other_methods": {"MP2": 0}, "next_configuration_eV": 0.44, "starts_tried": 14}, {"distance_Å": 2.2, "screening": -0.000288, "electrons": "29 σ, 27 π, 8 δ", "spin": 2, "S²": 2.01, "highest_filled_level_eV": -5.13, "dipole_D": -1.59, "next_configuration_eV": 0.44, "starts_tried": 16}]}, "convergence_with_the_basis": [{"distance_Å": 0.4, "r²SCAN_eV": {"double_zeta": 3150.6, "triple_zeta": 3100.3, "quadruple_zeta": 3095.4}, "triple_over_quadruple_in_%": 0.2}, {"distance_Å": 0.8, "r²SCAN_eV": {"double_zeta": 299.3, "triple_zeta": 297.7, "quadruple_zeta": 297.4}, "triple_over_quadruple_in_%": 0.1}, {"distance_Å": 1.3, "r²SCAN_eV": {"double_zeta": 24.84, "triple_zeta": 24.76, "quadruple_zeta": 24.64}, "triple_over_quadruple_in_%": 0.5}, {"distance_Å": 1.6, "r²SCAN_eV": {"double_zeta": 4.875, "triple_zeta": 4.86, "quadruple_zeta": 4.82}, "triple_over_quadruple_in_%": 0.8}], "against_VASP": {"about": "How close VASP's PAW files can come. These are other runs than those above: r²SCAN without spin and with Fermi smearing of 0.3 eV, for the pair and its atoms, so that both codes treat spin and occupations alike. The values are free energies. VASP had its PBE-made files, a cubic box of 11 Å and the stated cutoff. Its error is against PySCF with all electrons, and includes those of its frozen cores, its overlapping spheres, its cutoff and its box, and that of PySCF's basis. The box's reached 3.5% in tests with Cs, at 3 eV. VASP's error is given as a percentage only where the all-electron repulsion is over 3 eV. A null is a run that didn't converge or finish, as VASP's may not where its spheres overlap far.", "values": [{"distance_Å": 0.9, "all_electrons_eV": 170.7, "VASP_eV": {"Ga and As at 400 eV": 89.36, "Ga_d and As_d at 400 eV": 199.3, "Ga_sv_GW and As_sv_GW at 900 eV": 200.4}, "error_in_%": {"Ga and As at 400 eV": -47.7, "Ga_d and As_d at 400 eV": 16.8, "Ga_sv_GW and As_sv_GW at 900 eV": 17.4}}, {"distance_Å": 1.0, "all_electrons_eV": 101.8, "VASP_eV": {"Ga and As at 400 eV": 66.55, "Ga_d and As_d at 400 eV": 112.1, "Ga_sv_GW and As_sv_GW at 900 eV": 106.9}, "error_in_%": {"Ga and As at 400 eV": -34.7, "Ga_d and As_d at 400 eV": 10.1, "Ga_sv_GW and As_sv_GW at 900 eV": 5.0}}, {"distance_Å": 1.1, "all_electrons_eV": 62.47, "VASP_eV": {"Ga and As at 400 eV": 48.32, "Ga_d and As_d at 400 eV": 63.7, "Ga_sv_GW and As_sv_GW at 900 eV": 61.43}, "error_in_%": {"Ga and As at 400 eV": -22.7, "Ga_d and As_d at 400 eV": 2.0, "Ga_sv_GW and As_sv_GW at 900 eV": -1.7}}, {"distance_Å": 1.2, "all_electrons_eV": 38.81, "VASP_eV": {"Ga and As at 400 eV": 33.91, "Ga_d and As_d at 400 eV": 37.05, "Ga_sv_GW and As_sv_GW at 900 eV": 37.7}, "error_in_%": {"Ga and As at 400 eV": -12.6, "Ga_d and As_d at 400 eV": -4.5, "Ga_sv_GW and As_sv_GW at 900 eV": -2.9}}, {"distance_Å": 1.3, "all_electrons_eV": 23.97, "VASP_eV": {"Ga and As at 400 eV": 22.76, "Ga_d and As_d at 400 eV": 22.17, "Ga_sv_GW and As_sv_GW at 900 eV": 23.57}, "error_in_%": {"Ga and As at 400 eV": -5.1, "Ga_d and As_d at 400 eV": -7.5, "Ga_sv_GW and As_sv_GW at 900 eV": -1.7}}, {"distance_Å": 1.4, "all_electrons_eV": 14.4, "VASP_eV": {"Ga and As at 400 eV": 14.4, "Ga_d and As_d at 400 eV": 13.43, "Ga_sv_GW and As_sv_GW at 900 eV": 14.32}, "error_in_%": {"Ga and As at 400 eV": 0.0, "Ga_d and As_d at 400 eV": -6.7, "Ga_sv_GW and As_sv_GW at 900 eV": -0.6}}, {"distance_Å": 1.5, "all_electrons_eV": 8.122, "VASP_eV": {"Ga and As at 400 eV": 8.363, "Ga_d and As_d at 400 eV": 7.895, "Ga_sv_GW and As_sv_GW at 900 eV": 8.124}, "error_in_%": {"Ga and As at 400 eV": 3.0, "Ga_d and As_d at 400 eV": -2.8, "Ga_sv_GW and As_sv_GW at 900 eV": 0.0}}, {"distance_Å": 1.6, "all_electrons_eV": 3.993, "VASP_eV": {"Ga and As at 400 eV": 4.185, "Ga_d and As_d at 400 eV": 4.129, "Ga_sv_GW and As_sv_GW at 900 eV": 4.0}, "error_in_%": {"Ga and As at 400 eV": 4.8, "Ga_d and As_d at 400 eV": 3.4, "Ga_sv_GW and As_sv_GW at 900 eV": 0.2}}, {"distance_Å": 1.8, "all_electrons_eV": -0.476, "VASP_eV": {"Ga and As at 400 eV": -0.416, "Ga_d and As_d at 400 eV": -0.358, "Ga_sv_GW and As_sv_GW at 900 eV": -0.478}}, {"distance_Å": 2.0, "all_electrons_eV": -2.282, "VASP_eV": {"Ga and As at 400 eV": -2.261, "Ga_d and As_d at 400 eV": -2.269, "Ga_sv_GW and As_sv_GW at 900 eV": -2.277}}, {"distance_Å": 2.2, "all_electrons_eV": -2.88, "VASP_eV": {"Ga and As at 400 eV": -2.874, "Ga_d and As_d at 400 eV": -2.877, "Ga_sv_GW and As_sv_GW at 900 eV": -2.876}}]}, "notes_on_the_results": {"doubts": ["CCSD(T) gave no result at 0.25 Å, as it or its Hartree–Fock run didn't converge, or its frozen orbitals had no gap above them in the smaller basis."]}, "run_times": ["a free atom's levels in PySCF, in r²SCAN and then Hartree–Fock, to choose its frozen core, 2 runs (1 atoms): 3 s each on 16 vCPUs (AMD EPYC, Intel Xeon).", "all-electron runs of a free atom in PySCF: a search of its configurations in r²SCAN, and then LDA, PBE0, ωB97M-V, Hartree–Fock, MP2 and CCSD(T), 2 runs (1 atoms): 23 to 27 s each on 16 vCPUs (AMD EPYC, Intel Xeon).", "all-electron runs of the pair at each distance in PySCF: a search of its configurations in r²SCAN, and then LDA, PBE0, ωB97M-V, Hartree–Fock, MP2 and CCSD(T) (2 atoms): 2,170 s on 32 vCPUs (AMD EPYC).", "a search of the pair's configurations, in all-electron Hartree–Fock in PySCF (2 atoms): 458 s on 16 vCPUs (AMD EPYC).", "all-electron r²SCAN single points without spin in PySCF, of the pair and its atoms (2 atoms): 85 s on 16 vCPUs (AMD EPYC)."]}